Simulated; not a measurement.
{"formula": "CaIrZnIn", "space_group": "C2/m", "property": "plasma frequency and Fermi velocity", "method": {"name": "r²SCAN", "program": "The DFT code and BoltzTraP2 26.3.1", "known_error": "In our tests on 28 metals, its plasma frequencies missed the measured ones by 13% in the median and were mostly too high, most of all in the magnets Fe and FeSn, at 1.7 and 2.6 times the measured."}, "notes": ["BoltzTraP2 interpolated the bands from 7192 irreducible k-points. The sums over the Fermi surface are at 300 K, without spin–orbit coupling. The plasma frequency is Drude's, unscreened. All electrons are taken to have one mean free path λ, which isn't calculated. Correlations that make electrons heavier are left out."], "structure": {"cell": {"a": 10.542, "b": 4.178, "c": 7.592, "beta": 90.6}, "sites": [["Ca", "4i", 0.0635, 0, 0.2715], ["Ir", "4i", 0.2183, 0, 0.7383], ["Zn", "4i", 0.3315, 0, 0.4434], ["In", "4i", 0.3562, 0, 0.053]], "relaxed_in": "r²SCAN", "starting_structure": "a calculated one from the Open Quantum Materials Database"}, "values": {"plasma_frequency_eV": 4.14, "rms_fermi_velocity_1e5_m_per_s": 5.13, "resistivity_times_mean_free_path_1e-16_ohm_m2": 16.4, "lowest_plasma_frequency_eV": 2.6, "highest_plasma_frequency_eV": 4.72, "resistivity_times_mean_free_path_along_best_axis_1e-16_ohm_m2": 12.1, "resistivity_times_mean_free_path_along_worst_axis_1e-16_ohm_m2": 35.1}, "ground_state": {"method": "r²SCAN", "program": "dft", "energy_above_hull_meV_per_atom": 49, "magnetic_order": "none"}, "notes_on_the_results": {"notes": ["The plasma frequency is 2.60 eV at 6° from the normal to the bc plane and 4.72 across that direction, with a root mean square of 4.14. On their own k-mesh, these sums have 0.52 states per eV and atom at the Fermi level.", "The resistivity times λ is 12.1 × 10⁻¹⁶ Ω m² along b, 13.9 at 5° from c and 35.1 at 5° from the normal to the bc plane, with a harmonic mean of 16.4."]}, "run_times": {"this_property": ["r²SCAN single point with band energies, 13 runs (8 atoms, 288 k-points): from 10 s (bands at 124 k-points) to 38 s (bands at 1,798 k-points) on 16 vCPUs (AMD EPYC), summing to 4.5 min.", "BoltzTraP2, band interpolation and Boltzmann transport, 4 runs (8 atoms, 5 bands): from 4 s (124 irreducible k-points) to 39 s (2,561 irreducible k-points) on 4 vCPUs (AMD EPYC), summing to 58 s.", "BoltzTraP2, band interpolation and Boltzmann transport (8 atoms, 5 bands, 7,192 irreducible k-points): 3.1 min on 32 vCPUs (AMD EPYC).", "Together these used 2.9 vCPU-hours."]}}